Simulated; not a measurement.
{"formula": "Cr23C6", "space_group": "P1", "property": "relaxed structure and ground state", "method": {"name": "PBE0", "program": "dft", "in_general": "The crystal is relaxed with density functional theory in a plane-wave PAW code, using PBE0, a hybrid functional with a quarter of exact exchange, with spin. DFT starts from a learned potential's guess (PET-MAD or PET-OMat) where that lies near the starting structure, and from the starting structure too where the guess goes far. A few collinear magnetic orders are tried wherever a moment survives, and the relaxation keeps the starting symmetry unless such an order lowers it. All this is at 0 K, for perfectly ordered crystals, without zero-point energy, spin–orbit coupling, a Hubbard U or long-range dispersion forces. Here r²SCAN relaxes each crystal first and searches its magnetic orders. PBE0 then relaxes it again on a coarser k-mesh, and its energy is corrected to the usual mesh by the change that r²SCAN shows between the two. In HSE06, where we tested it, that leaves an error of about 2 meV per atom in an insulator, and up to 20 in a metal. Where both functionals give a crystal no moments and a gap of over 0.15 eV, and r²SCAN shows that the coarser mesh displaces its structure, that is corrected in the same way."}, "caution": "Some of these results are doubtful; see the notes after them.", "structure": {"cell": {"a": 7.875, "b": 7.889, "c": 7.891, "alpha": 90.25, "beta": 119.86, "gamma": 119.74}, "sites": [["Cr", "1a", 0, 0, 0], ["Cr", "1a", 0.0003, 0.3425, 0.6531], ["Cr", "1a", 0.0051, 0.3488, 0.3274], ["Cr", "1a", 0.2186, 0.1777, 0.6091], ["Cr", "1a", 0.2246, 0.9542, 0.8471], ["Cr", "1a", 0.2287, 0.7302, 0.6144], ["Cr", "1a", 0.2413, 0.9616, 0.3898], ["Cr", "1a", 0.3315, 0.339, 0.0028], ["Cr", "1a", 0.3375, 0.6861, 0.9963], ["Cr", "1a", 0.3445, 0.6934, 0.3417], ["Cr", "1a", 0.3474, 0.3473, 0.345], ["Cr", "1a", 0.4931, 0.0941, 0.2485], ["Cr", "1a", 0.5002, 0.5931, 0.7524], ["Cr", "1a", 0.6537, 0.3415, 0.6593], ["Cr", "1a", 0.6571, 0.002, 0.0043], ["Cr", "1a", 0.6578, 0.3536, 0.0006], ["Cr", "1a", 0.6641, 0.0047, 0.6711], ["Cr", "1a", 0.7633, 0.7298, 0.6124], ["Cr", "1a", 0.7645, 0.9651, 0.3841], ["Cr", "1a", 0.772, 0.5005, 0.3896], ["Cr", "1a", 0.7754, 0.7369, 0.1624], ["Cr", "1a", 0.9974, 0.6865, 0.0038], ["Cr", "1a", 0.9987, 0.3566, 0.9881], ["C", "1a", 0.0106, 0.6241, 0.7349], ["C", "1a", 0.4565, 0.0732, 0.7231], ["C", "1a", 0.547, 0.6177, 0.2856], ["C", "1a", 0.9884, 0.0617, 0.2618], ["C", "1a", 0.9985, 0.6229, 0.2765], ["C", "1a", 0.9995, 0.0697, 0.7244]], "relaxed_in": "PBE0", "starting_structure": "a measured one from the Crystallography Open Database", "before_relaxation": {"space_group": "Fm-3m", "cell": {"a": 10.65}, "sites": [["Cr", "4a", 0, 0, 0], ["Cr", "8c", 0.25, 0.25, 0.25], ["Cr", "32f", 0.3809, 0.3809, 0.3809], ["Cr", "48h", 0, 0.1699, 0.1699], ["C", "24e", 0.2765, 0, 0]]}}, "values": {"volume_Å3_per_atom": 12.0, "density_g_per_cm3": 6.05, "formation_energy_eV_per_atom": 0.195, "band_gap_eV": 0.53, "least_direct_gap_eV": 0.56, "magnetic_order": "ferrimagnetic", "net_spin_moment_μB_per_formula_unit": 4.0, "largest_atomic_spin_moment_μB": 3.61}, "measured": ["Measured at an unlisted temperature, in space group Fm-3m: a = 10.650 Å (Bowman et al., Acta Crystallographica B 28, 3102, 1972; COD 2107332). The relaxed volume is 15.2% larger. The relaxed crystal is less symmetric than the measured one: its cell's shape differs by strains of up to 0.3%, and its atoms are displaced by up to 0.15 Å."], "notes_on_the_results": {"notes": ["Relaxed Cr₂₃C₆: space group P1, 29 atoms in the primitive cell, 12.00 Å³ per atom, 6.05 g/cm³", "The crystal began in space group Fm-3m with 29 atoms in the primitive cell, and lost some of that symmetry.", "Neighbours: Cr1, Cr2, Cr3, Cr8, Cr9, Cr10, Cr11, Cr14, Cr15, Cr16, Cr17 and Cr22 have 2 C at 2.14 to 2.32 Å and 12 Cr at 2.46 to 3.18 Å. Cr4, Cr5, Cr6, Cr7, Cr18 and Cr20 have 3 C at 2.11 to 2.29 Å and 10 Cr at 2.53 to 2.87 Å. Cr12 has 16 Cr (4 at 2.53 to 2.63 and 12 at 3.00 to 3.18 Å). Cr13 has 16 Cr at 2.60 to 3.11 Å. Cr19 has 3 C (1 at 2.20, 1 at 2.23 and 1 at 2.25 Å) and 10 Cr at 2.54 to 2.85 Å. Cr21 has 3 C (1 at 2.10, 1 at 2.17 and 1 at 2.27 Å) and 10 Cr at 2.57 to 2.89 Å. Cr23 has 12 Cr at 2.60 to 2.82 Å and 1 C at 2.91 Å [4 more C at 3.03 to 3.09 Å]. C1 has 9 Cr (8 at 2.13 to 2.31 and 1 at 2.91 Å). C2, C3, C4, C5 and C6 have 8 Cr at 2.10 to 2.32 Å [CCr₈ square antiprism].", "Formation energy: 0.195 eV per atom, from antiferromagnetic bcc Cr (space group Im-3m) and graphite (space group P6_3/mmc).", "Magnetism: undecided, since most of the net moment is that of Cr spins, alone or in chains or layers, on which the other spins' couplings largely cancel, and no order was obtained that differs only in that these alternate. The results here are for the one that ends lowest, which is ferrimagnetic, with a net moment of 4.00 μB per formula unit (μ₀M = 0.134 T). That doubt is from r²SCAN's search. Spins are opposed in all of the Cr1–Cr22 pairs at 2.46 Å and in all of the Cr11–Cr14 pairs at 2.47 Å. The moments within atomic spheres, whose radii are about 0.4 of each atom's shortest bond and so grow with it, are Cr23 3.61, Cr12 3.38, Cr13 −3.46, Cr7 −2.62, Cr18 2.61, Cr21 2.58, Cr5 −2.67, Cr20 −2.79, Cr4 2.75, Cr6 2.71, Cr19 −2.76, Cr3 −2.89, Cr2 2.92, Cr10 2.77, Cr17 −2.71, Cr22 −2.77, Cr1 2.78, Cr16 2.94, Cr8 −2.89, Cr14 −2.76, Cr11 2.76, Cr15 2.76, Cr9 −2.73, C4 −0.16, C1 0.13 μB. This order is the lowest that a search in r²SCAN found from 94 collinear starts. r²SCAN kept no state with parallel spins, so PBE0 wasn't started from one, and no energy between orders is given.", "PBE0 began from r²SCAN's result, and ran on a coarser k-mesh. r²SCAN makes this crystal a metal, unlike PBE0, so it can't correct the energy for that mesh, which may leave it off by a few meV per atom.", "r²SCAN had relaxed the crystal to 10.61 Å³ per atom.", "The first relaxation, in r²SCAN, ended with no gap, so PBE0 was also started from the starting structure. That start ended within 4 meV per atom of the first, which is too near to rank them on these k-meshes. The first one's result is given.", "Band gap (PBE0): 0.53 eV, indirect, from a point near k = (0.28, 0.13, −0.4) to a point near k = (0.27, 0.08, −0.51). At their nearest, the two edges' k-points lie 0.14 Å⁻¹ apart. Both edges belong to the majority spin. The least direct gap within one spin is 0.56 eV, at a point near k = (0.33, 0.08, −0.49). Here k is in the reciprocal axes of the conventional cell. On this structure r²SCAN has no gap."]}, "run_times": {"this_calculation": ["The learned potential PET-OMat, first guess at the structure, which DFT may not use (29 atoms): 7 s on 4 vCPUs (Intel Xeon).", "r²SCAN single point, 5 runs (29 atoms, spin-polarised): from 33 s (3×3×3 k-mesh) to 87 s (5×5×5 k-mesh, light settings) on 4 vCPUs, summing to 5.0 min.", "r²SCAN single point, 115 runs (spin-polarised, light settings): from 14 s (29 atoms, 5×5×5 k-mesh) to 20 min (58 atoms, 64 k-points) on 16 vCPUs, summing to 7.0 h.", "r²SCAN single point, 35 runs (29 atoms, 5×5×5 k-mesh, spin-polarised, light settings): 3.1 to 10 min each on 32 vCPUs, summing to 3.3 h.", "r²SCAN relaxation, 3 runs (29 atoms, 5×5×5 k-mesh, spin-polarised): from 21 s (5 steps) to 9.0 min (12 steps) on 16 vCPUs (AMD EPYC), summing to 9.8 min.", "r²SCAN single point, 6 runs (29 atoms, light settings): from 12 s (5×5×5 k-mesh) to 41 s (5×5×5 k-mesh, spin-polarised) on 4 vCPUs, summing to 2.3 min.", "r²SCAN single point, 29 runs (29 atoms, spin-polarised): from 9 s (5×5×5 k-mesh, light settings) to 5.7 min (7×7×7 k-mesh) on 16 vCPUs, summing to 33 min.", "r²SCAN single point, with its SCF unconverged, 24 runs (spin-polarised, light settings): from 5.0 min to 20 min (both of those: 29 atoms, 5×5×5 k-mesh) on 16 vCPUs, summing to 3.9 h.", "r²SCAN relaxation (29 atoms, 5×5×5 k-mesh, spin-polarised, 15 steps): 54 min on 16 vCPUs (AMD EPYC).", "PBE0 single point, 2 runs (29 atoms, spin-polarised): 4.2 min (3×3×3 k-mesh) and 6.5 min (60 k-points) on 32 vCPUs (AMD EPYC).", "PBE0 single point, 4 runs (29 atoms, spin-polarised): from 28 min to 2.4 h (both of those: 3×3×3 k-mesh) on 32 vCPUs, summing to 4.7 h.", "PBE0 relaxation (29 atoms, 3×3×3 k-mesh, spin-polarised, 13 steps): 11 min on 32 vCPUs (AMD EPYC).", "PBE0 relaxation (29 atoms, 3×3×3 k-mesh, spin-polarised, 11 steps): 1.8 h on 32 vCPUs (AMD EPYC).", "r²SCAN single point with band energies, 4 runs (29 atoms, 7×7×7 k-mesh, spin-polarised): from 4.2 min (bands at 52 k-points) to 7.4 min (bands at 210 k-points) on 16 vCPUs, summing to 22 min.", "PBE0 single point with band energies, 5 runs (29 atoms, 60 k-points, spin-polarised): from 7.1 min (bands at 15 k-points) to 9.3 min (bands at 14 k-points) on 32 vCPUs (AMD EPYC), summing to 42 min.", "Together these used 554 vCPU-hours."]}}